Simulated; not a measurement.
{"formula": "Co9FeO20", "space_group": "P-1", "property": "refractive index and optical absorption", "method": {"name": "r²SCAN+U+rVV10 by independent particles, moved to HSE06's gap, without excitons, local fields, phonons or spin–orbit coupling", "program": "dft", "known_error": "We have no test on magnets, and in our tests on 54 other crystals with direct gaps over 1.2 eV, it missed the refractive index measured below the gap by 3% on average."}, "notes": ["The onsets share the error of HSE06's gap. In our tests on 44 magnetic insulators of 3d metals, HSE06 missed the measured gap, mostly an edge of absorption, by 0.7 eV on average, and was usually too wide.", "The remaining notes are on the crystal's structure and ground state.", "In our tests on oxides, the gap in r²SCAN with a U missed measured ones by 0.5 eV on average, and was about as often too wide as too narrow.", "r²SCAN+U+rVV10 can choose the wrong magnetic order, or give one to a crystal that really has none."], "caution": "Some of these results are doubtful; see the notes after them.", "structure": {"cell": {"a": 4.893, "b": 7.398, "c": 8.904, "alpha": 78.99, "beta": 84.6, "gamma": 71.42}, "sites": [["Co", "1a", 0, 0, 0], ["Co", "2i", 0.1018, 0.299, 0.4977], ["Co", "2i", 0.2, 0.6, 1], ["Co", "2i", 0.2972, 0.9016, 0.5013], ["Co", "2i", 0.4, 0.2, 0], ["Fe", "1h", 0.5, 0.5, 0.5], ["O", "2i", 0.0307, 0.0773, 0.6057], ["O", "2i", 0.0739, 0.2234, 0.894], ["O", "2i", 0.1264, 0.3767, 0.1058], ["O", "2i", 0.1662, 0.5222, 0.392], ["O", "2i", 0.2117, 0.6857, 0.6103], ["O", "2i", 0.2739, 0.8233, 0.8942], ["O", "2i", 0.3262, 0.9766, 0.106], ["O", "2i", 0.3777, 0.1198, 0.3931], ["O", "2i", 0.4266, 0.2764, 0.6059], ["O", "2i", 0.4738, 0.4234, 0.8939]], "relaxed_in": "r²SCAN+U+rVV10 (U = 2.3 eV on Co and 2.5 eV on Fe)", "starting_structure": "a calculated one from the Materials Project"}, "values": {"refractive_index_at_long_wavelengths": 2.9, "electronic_permittivity": 8.38, "refractive_index_at_589_nm": 3.18, "refractive_index_at_589_nm_by_polarisation": {"nearly perpendicular to the ab plane": 2.59, "at 20° from a": 3.37, "at 39° from b": 3.5}, "birefringence_at_long_wavelengths": 0.88, "birefringence_at_589_nm": 0.914, "abbe_number": null, "onset_of_direct_absorption_at_1_per_μm_eV": 1.74, "onset_above_band_gap_eV": 0.09, "onset_of_direct_absorption_at_10_per_μm_eV": 1.74, "direct_absorption_at_589_nm_per_μm": 2.8, "efficiency_of_an_ideal_solar_cell_0.5_μm_thick_by_direct_absorption_percent": 25.6}, "ground_state": {"method": "r²SCAN+U+rVV10", "program": "dft", "energy_above_hull_meV_per_atom": 220, "magnetic_order": "antiferromagnetic"}, "notes_on_the_results": {"notes": ["Every transition is moved up by 1.00 eV, which makes the least direct gap 1.74 eV, as in HSE06. The band gap in HSE06 is 1.65 eV, and without phonons nothing is absorbed between the two. The calculated cell, of 60 atoms, is nearly 20 copies of a smaller one, whose bands it folds together, so the least direct gap here may be an indirect gap of that smaller cell.", "The transition across r²SCAN+U+rVV10's least direct gap is weak: its Kane energy 2|p|²/m is 0.06 eV, as a mean over polarisations. The first transition at that point whose mean Kane energy is 1 eV or more lies 2.05 eV higher. But absorption is strong just above that gap, so the transition across the least direct gap doesn't describe the edge.", "Some polarisation reaches 1 per μm at 1.74 eV, and at 2.27 eV all of them do, a spread of 0.52 eV. The first polarisation lies at 23° from a and the last nearly perpendicular to the ab plane, 85° apart.", "Up to 9 eV, the mean ε₂, smoothed by 0.1 eV, has peaks of 2.4 at 2.5 eV and 13 at 4.4 eV.", "Light of 589 nm lies above the direct gap, so the index there is the real part of a complex one, which we haven't tested and which can change fast with the wavelength. The mean index doesn't rise from 656 nm to 486, where it is 3.27 and 3.22, so it has no Abbe number.", "Sunlight (AM1.5G) offers 24.1 mA/cm² above the band gap of 1.65 eV, of which a film 500 nm thick on a mirror, with no reflection at its front, absorbs 20.7 by direct transitions. With only the radiative loss of a perfect absorber with that gap, a film's efficiency would be 25.6%. That is as uncertain as the absorption near the edge.", "The shift exceeds the gap that it corrects, so the strength of the absorption near the edge is uncertain. Where that absorption is strong, the index is uncertain too, even at long wavelengths. In a magnet one shift for all transitions is crude, and those within an ion's own shell, which colour many such crystals, are missing. Local fields would lower the index and the absorption most for light polarised perpendicular to its layers. In our tests on four layered semiconductors, that index less the one within the layers was 0.2 to 0.6 too high, so a large birefringence may be half the real one, and a small one many times too small or of the wrong sign."]}, "run_times": {"this_property": ["HSE06 single point with band energies (60 atoms, 12 k-points, bands at 6 k-points, spin-polarised): 2.0 min on 32 vCPUs (AMD EPYC).", "r²SCAN+U+rVV10 single point with independent-particle optics (60 atoms, 96 k-points, 534 bands, k·p interpolation between the k-points, spin-polarised): 9.1 min on 16 vCPUs (AMD EPYC).", "r²SCAN+U+rVV10 single point with independent-particle optics (60 atoms, 96 k-points, 1 k-point for the optics, 172 empty bands, spin-polarised): 26 min on 16 vCPUs (AMD EPYC).", "Together these used 10 vCPU-hours."]}}